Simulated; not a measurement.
{"formula": "Ca5CuGa4", "space_group": "P4/mmm", "property": "optical response and colour of a metal", "method": {"name": "r²SCAN", "program": "dft", "known_error": "In our tests on 21 metals, its reflectance near 633 nm missed the measured one by 4 percentage points in the median, but by 19 to 28 in copper, TiN and AuAl₂, and in an earlier test by 38 in VN."}, "notes": ["The spectrum is that of independent particles, without local fields or spin–orbit coupling. The free electrons' damping isn't calculated, but taken as 0.1 eV. The transitions between bands are smeared by 0.1 eV, and their lifetimes, which would smooth peaks and dips, are left out.", "A reflectance is a flat surface's at normal incidence, and the colour is that of its mirror reflection in daylight. They and ε are means over polarisations. The film is free-standing and has that mean ε, and the sunlight is AM1.5G. The sphere is far smaller than the wavelength, and a value for a range is a mean over photon energy. The dip is the lowest clear local minimum from 390 to 750 nm, and its place is only rough.", "The lowest plasmon is taken as the first energy at which ε₁ rises through zero with an ε₂ under 2, or under 5 if that zero is sharp. The strongest peak of energy loss can lie far higher. Over 8 eV ε₁ often grazes zero, so the plasmon can be many eV wide, and another zero could have counted. Its energy hasn't been tested against measurement."], "structure": {"cell": {"a": 3.628, "c": 18.119}, "sites": [["Ca", "1a", 0, 0, 0], ["Ca", "2g", 0, 0, 0.2017], ["Ca", "2g", 0, 0, 0.4034], ["Cu", "1d", 0.5, 0.5, 0.5], ["Ga", "2h", 0.5, 0.5, 0.1028], ["Ga", "2h", 0.5, 0.5, 0.3016]], "relaxed_in": "r²SCAN", "starting_structure": "a calculated one from the Alexandria database"}, "values": {"unscreened_plasma_energy_of_free_electrons_eV": 5.83, "least_unscreened_plasma_energy_over_polarisations_eV": 5.16, "polarisation_of_plasmon_and_onset": "across c", "lowest_plasmon_eV": 11.3, "interband_onset_eV": null, "reflectance_percent": {"450 nm": 49, "550 nm": 64, "633 nm": 69, "650 nm": 70}, "permittivity_at_633_nm": {"ε1": -9.9, "ε2": 9.4}, "dip_in_reflectance": {"wavelength_nm": 460, "reflectance_percent": 48}, "interband_ε2": {"0.5 eV": 50, "0.75 eV": 27, "1 eV": 17, "1.25 eV": 15, "1.5 eV": 17, "2 eV": 8.9, "3 eV": 7.5, "5 eV": 4.0}, "plasmonic_quality_−ε1/ε2_at_633_nm": 1.1, "colour_CIELAB": {"L*": 84, "a*": 1, "b*": 13, "C*": 13}, "sunlight_absorbed_by_an_opaque_piece_percent": 30, "daylight_through_a_10_nm_film_percent": 42, "width_of_hyperbolic_range_eV": 0.0, "absorption_of_a_small_sphere_in_water_um2_per_um3": {"400 to 700 nm": 29, "700 to 1350 nm": 5.0}, "mean_interband_ε2_from_800_to_2500_nm": 22}, "ground_state": {"method": "r²SCAN", "program": "dft", "energy_above_hull_meV_per_atom": 86, "magnetic_order": "none"}, "notes_on_the_results": {"notes": ["The free electrons' plasma energy is 5.83 eV (6.1 across c and 5.2 along c). The plasmon is given for light polarised across c, where the crystal conducts best. With the transitions between bands, the lowest plasmon lies at 11.30 eV, where that polarisation's ε₁ rises through zero and ε₂, with the free electrons' part, is 0.35.", "Up to 8 eV, the mean ε₂ of the transitions between bands has local peaks of 8.7 at 2.8 eV and 5.0 at 5.4 eV. For light polarised across c, the ε₂ of the transitions between bands is already over 1 at 0.3 eV, the lowest energy that is looked at, so no onset is given. A clear window, in which it stays under 1 just above the plasmon, is looked for only where the plasmon lies under 5 eV.", "At 633 nm, by axis, ε is −12 + 8.4i across c and −6.0 + 11i along c. Depending on the polarisation, it reflects 74% across c and 58% along c, a contrast of 16 points.", "The absorption of a small sphere of it in water has no strong, clear peak between 0.5 and 5 eV, but rises to 98 μm² per μm³ by 5 eV. The sphere's plasmon needs ε₁ near −3.5 and a small ε₂."]}, "run_times": {"this_property": ["r²SCAN single point with independent-particle optics (10 atoms, 288 k-points, 156 bands, k·p interpolation between the k-points): 2.1 min on 4 vCPUs (AMD EPYC)."]}}